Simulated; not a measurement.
{"kind": "a ferroelectric domain wall in a random alloy", "material": "Al₀.₇₅₀Y₀.₂₅₀N", "phase": "wurtzite (P6₃mc), whose non-polar parent has flat hexagonal layers. That phase is assumed, and needn't be the stable one, nor switch in practice", "condition": "on its own relaxed lattice", "wall": "180° wall on (10-10), the zigzag inversion boundary IDB*", "method": "Plane-wave PAW DFT at 0 K, with no applied field and no zero-point energy, in the DFT code, whose builds are named with the runs below. The main method is r²SCAN+rVV10, on whose forces the structures were relaxed. The periodic cell has 216 sites and two walls, and is 26 Å long. It holds one random arrangement (number 1), with the guests spread evenly over the planes, and its lattice is the single domain's, relaxed in the host's shape. The wall's energy is the mean of four walls, from two cells in which the domains have changed places, so that the alloy's local preference for either domain cancels. One wall was then put at four places, 2.9 Å apart, which climbing elastic bands join, with the wall held flat, so that all the rows of atoms in one plane reverse together. A wall that moves row by row meets lower barriers. The learned potential PET-MAD proposed starts and steps. It relaxed 6 shaken copies of each single domain, 11 of each place of the wall and several starting paths for each band, and DFT tried the lowest. A copy of a single domain in which a row had reversed wasn't counted, though in a rich alloy one can be lower. The values in r²SCAN, PBEsol, LDA and HSE06 are single points on the main method's structures, stretched as each one's lattice of the pure host is, which tend to agree better than separate relaxations would. In a rich alloy the pure host's stretch leaves the other methods under stress. The DFT code's energies are on a shifted 2×2×1 k-mesh, at a cutoff of 540 eV (510 in HSE06). Its search for lower electronic states was on for each of those points, which were closed shells, without spin.", "numerical_checks": "One arrangement in a small cell is only a sample. Along one series of AlScN the wall's energy strayed from a smooth trend by up to about 20%. Barriers hold only for the cell that is named, since in AlN eight lone defects' effects on one changed by 100% of their mean size, on average, in a cell of twice the area.", "series": ["The 180° wall on (10-10), the zigzag inversion boundary IDB*, in AlN alloyed with Y, in arrangement 1, changing the share of its Al that is replaced", "The 180° wall on (10-10), the zigzag inversion boundary IDB*, in AlN with about 25% of its Al replaced, in arrangement 1, changing the guests"], "lab_check": "No measured barrier or binding energy was found, nor any directly measured wall energy, so those are unchecked. The main method met five of six marks on walls' structure and gap, which were set beforehand. At GaN's (10-10) wall one domain's Ga layers lie 7.5 pm along c from the other's N layers, against a measured 8 ± 1 (7% less), and the wall expands by 4.7 pm, against 0 ± 4, which is the miss (1.7% of the planes' spacing; Labat et al., doi:10.1021/acsnano.5b03857). That plane is lower than (11-20), as is seen. The gap there is unchanged within 0.4%, where luminescence suggests a fall of 0.55% (arXiv:1607.04036). That met its mark only barely, so small changes of a gap shouldn't be trusted. In GaN with 31% Sc, the steps between facing columns are 2% larger for the metals, and 15% smaller for N, than those imaged in a film that its authors modelled at that share (arXiv:2312.08645).", "wall_energy_mJ_per_m2": {"r²SCAN+rVV10": 113, "r²SCAN": 106, "PBEsol": 104, "LDA": 111, "HSE06": 101}, "mean_barrier_of_the_three_steps_in_both_directions_mJ_per_m2": {"r²SCAN+rVV10": 413, "r²SCAN": 412, "PBEsol": 371, "LDA": 391, "HSE06": 406}, "agreement": "The methods agree on the sign of the wall's energy, and span 11% of the largest value. The methods agree on the sign of the mean barrier to one step of the wall, and span 10% of the largest value.", "frame": "The wall lies in the xy plane, with the domain A above it and B below, and a step moves it upwards, so that B grows. From the non-polar parent, A's cations are shifted against its anions towards +x, and B's towards −x, and at a 90° wall both towards +z as well. A row is a line of atoms along x.", "steps": [{"band": 1, "cations_in_the_rows_that_reverse": {"Al": 9, "Y": 3}, "barrier_upwards_and_downwards_eV": {"r²SCAN+rVV10": [2.319, 3.63], "r²SCAN": [2.339, 3.634], "PBEsol": [2.098, 3.275], "LDA": [2.161, 3.394], "HSE06": [2.309, 3.584]}}, {"band": 2, "cations_in_the_rows_that_reverse": {"Al": 9, "Y": 3}, "barrier_upwards_and_downwards_eV": {"r²SCAN+rVV10": [2.958, 2.597], "r²SCAN": [2.961, 2.595], "PBEsol": [2.677, 2.313], "LDA": [2.769, 2.396], "HSE06": [2.922, 2.548]}}, {"band": 3, "cations_in_the_rows_that_reverse": {"Al": 9, "Y": 3}, "barrier_upwards_and_downwards_eV": {"r²SCAN+rVV10": [2.648, 1.442], "r²SCAN": [2.614, 1.43], "PBEsol": [2.392, 1.314], "LDA": [2.505, 1.377], "HSE06": [2.562, 1.397]}}], "in_r²SCAN+rVV10": {"lattice_Å": {"a": 3.292, "c": 5.1}, "shift_between_the_domains_as_a_share_of_the_pure_host's": 0.938, "wall's_area_in_the_cell_Å2": 100.7, "pure_host's_wall_energy_mJ_per_m2": 257, "bonds_and_charges": {"about": "An ion's neighbours are the counter-ions within 1.27 times the mean of its three shortest bonds.", "in_a_single_domain": {"Al": {"ions_by_number_of_neighbours": {"4": 81}, "shortest_mean_longest_bond_Å": [1.816, 1.922, 2.097], "least_and_most_Bader_charge": [2.47, 2.5]}, "N": {"least_and_most_Bader_charge": [-2.5, -2.01]}, "Y": {"ions_by_number_of_neighbours": {"4": 18, "5": 9}, "shortest_mean_longest_bond_Å": [2.125, 2.255, 2.771], "least_and_most_Bader_charge": [1.93, 2.02]}}, "within_2.9_Å_of_the_walls": {"Al": {"ions_by_number_of_neighbours": {"4": 36}, "shortest_mean_longest_bond_Å": [1.825, 1.912, 2.116], "least_and_most_Bader_charge": [2.47, 2.5]}, "N": {"least_and_most_Bader_charge": [-2.5, -2.2]}, "Y": {"ions_by_number_of_neighbours": {"4": 6, "5": 6}, "shortest_mean_longest_bond_Å": [2.14, 2.277, 2.78], "least_and_most_Bader_charge": [1.95, 2.03]}}}}, "gap_on_the_k-mesh,_which_misses_Γ,_in_a_single_domain_and_with_the_walls_eV": {"r²SCAN+rVV10": [3.54, 3.56], "HSE06": [4.37, 4.4]}, "structure_in_r²SCAN+rVV10": {"about": "The atoms within 2.9 Å of the plane where the domains were joined, in Å.", "cell": [[10.2, 0.0, 0.0], [0.0, 9.876, 0.0], [-0.055, 1.511, 25.596]], "atoms": ["Al -0.413 6.435 -1.876", "N 2.912 6.764 -1.859", "Al -0.320 -0.039 -2.010", "N 2.510 -0.087 -1.852", "Al -0.337 3.493 -1.929", "N 2.984 3.079 -2.042", "Al 4.814 6.549 -1.834", "N 7.910 6.278 -1.939", "Y 4.750 0.027 -1.778", "N 7.954 0.195 -1.980", "Al 4.832 3.263 -1.935", "N 7.940 3.358 -1.937", "Al 2.063 8.178 -0.998", "N 0.011 8.180 -0.935", "Al 2.099 1.659 -1.229", "N 0.211 1.714 -1.506", "Y 2.534 4.854 -0.800", "N 0.215 4.955 -0.809", "Y 7.642 8.211 -0.874", "N 5.401 8.020 -0.820", "Al 7.424 1.761 -1.071", "N 5.566 1.870 -0.919", "Al 7.182 4.813 -1.032", "N 5.153 4.897 -0.979", "Al 0.303 8.139 1.052", "N 2.200 8.040 0.859", "Y -0.026 1.707 0.758", "N 2.212 1.909 0.629", "Al 0.407 5.014 1.143", "N 2.298 4.952 1.438", "Al 5.448 8.239 1.063", "N 7.321 8.403 1.323", "Al 5.555 1.699 0.920", "N 7.642 1.667 0.924", "Al 5.318 4.850 0.937", "N 7.187 4.626 0.826", "Y 2.696 9.975 1.859", "N -0.240 9.707 2.045", "Al 2.822 3.201 1.850", "N -0.333 3.522 1.958", "Al 2.902 6.652 1.950", "N -0.152 6.600 1.980", "Al 7.962 9.980 1.992", "N 4.935 9.961 1.817", "Al 8.014 3.318 1.860", "N 4.725 3.216 1.674", "Y 7.854 6.393 1.938", "N 4.878 6.576 1.891"]}, "run_times": ["r²SCAN+rVV10 relaxation of the unit cell, with starts or steps proposed by the learned potential PET-MAD, and its Berry phases (4 atoms): 26 s on 8 vCPUs (AMD EPYC).", "r²SCAN+rVV10 relaxations and elastic bands of a clean wall in the DFT code, with starts or steps proposed by the learned potential PET-MAD (36 atoms): 259 s on 8 vCPUs (AMD EPYC).", "r²SCAN+rVV10 single points, with a search for lower electronic states, 2 runs (36 to 216 atoms): 39 to 1,727 s each on 8 vCPUs (AMD EPYC).", "r²SCAN+rVV10 relaxations of the alloy's two single domains, in the DFT code, with starts or steps proposed by the learned potential PET-MAD (216 atoms): 406 s on 8 vCPUs (AMD EPYC).", "r²SCAN+rVV10 relaxations of the alloy with the wall at one place, in the DFT code, with starts or steps proposed by the learned potential PET-MAD, 5 runs (216 atoms): 202 to 330 s each on 8 vCPUs (AMD EPYC).", "r²SCAN+rVV10 elastic bands of one step of the wall, in the DFT code, with starts or steps proposed by the learned potential PET-MAD, 3 runs (216 atoms): 1,740 to 3,344 s each on 8 vCPUs (AMD EPYC).", "r²SCAN relaxation of the unit cell, with starts or steps proposed by the learned potential PET-MAD, and its Berry phases (4 atoms): 22 s on 8 vCPUs (AMD EPYC).", "r²SCAN single points, with a search for lower electronic states (216 atoms): 1,599 s on 8 vCPUs (AMD EPYC).", "PBEsol relaxation of the unit cell, with starts or steps proposed by the learned potential PET-MAD, and its Berry phases (4 atoms): 20 s on 8 vCPUs (AMD EPYC).", "PBEsol single points, with a search for lower electronic states (216 atoms): 395 s on 8 vCPUs (AMD EPYC).", "LDA relaxation of the unit cell, with starts or steps proposed by the learned potential PET-MAD, and its Berry phases (4 atoms): 17 s on 8 vCPUs (AMD EPYC).", "LDA single points, with a search for lower electronic states (216 atoms): 369 s on 8 vCPUs (AMD EPYC).", "HSE06 relaxation of the unit cell, with starts or steps proposed by the learned potential PET-MAD (4 atoms): 19 s on 8 vCPUs (AMD EPYC).", "HSE06 single points, with a search for lower electronic states (216 atoms): 146 s on one H200."]}